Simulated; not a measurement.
{"formula": "MgV2O4", "space_group": "P1", "property": "band gap and magnetic moments under pressure", "method": {"name": "r²SCAN+U (U = 1 eV on V), from cells of slightly less and more volume with the shape and atoms relaxed, at 0 K", "program": "dft", "known_error": "In our tests of r²SCAN on nine mostly stiff crystals without moments, the gap's dE/d ln V was on average 1.0 eV from the measured one and its dE/dP 7 meV per GPa, though a soft crystal's error per GPa can be many times that, and those tests say nothing of a magnet's slopes."}, "notes": ["The remaining notes are on the crystal's structure and ground state.", "In our tests on oxides, the gap in r²SCAN with a U missed measured ones by 0.5 eV on average, and was about as often too wide as too narrow.", "r²SCAN+U can choose the wrong magnetic order, or give one to a crystal that really has none.", "With a U, an order of the d orbitals can distort a crystal far more than it really does."], "caution": "The crystal's structure or ground state is in some doubt; see the notes after the results.", "values": {"gap_slope_with_pressure_meV_per_GPa": -6.4, "gap_slope_with_log_volume_eV": 1.13, "least_direct_gap_slope_with_log_volume_eV": 1.07, "log_moment_slope_with_log_volume": 0.23, "hydrostatic_bulk_modulus_GPa": 177}, "structure": {"cell": {"a": 5.944, "b": 5.946, "c": 14.63, "alpha": 89.55, "beta": 89.56, "gamma": 60.28}, "sites": [["Mg", "1a", 0, 0, 0], ["Mg", "1a", 0.0012, 0.0063, 0.6271], ["Mg", "1a", 0.0022, 0.9996, 0.25], ["Mg", "1a", 0.3377, 0.3341, 0.3323], ["Mg", "1a", 0.6683, 0.6708, 0.6695], ["Mg", "1a", 0.6695, 0.6677, 0.9153], ["V", "1a", 0.1686, 0.1679, 0.7919], ["V", "1a", 0.1692, 0.6736, 0.7913], ["V", "1a", 0.3336, 0.3329, 0.9579], ["V", "1a", 0.3336, 0.3379, 0.5822], ["V", "1a", 0.3383, 0.8349, 0.4579], ["V", "1a", 0.4968, 0.0023, 0.1238], ["V", "1a", 0.4992, 0.5025, 0.1247], ["V", "1a", 0.6725, 0.6644, 0.2899], ["V", "1a", 0.6733, 0.1699, 0.7909], ["V", "1a", 0.8347, 0.8354, 0.4577], ["V", "1a", 0.8355, 0.3389, 0.4571], ["V", "1a", 0.9993, 0.5006, 0.1246], ["O", "1a", 0.0079, 0.0077, 0.8671], ["O", "1a", 0.0097, 0.996, 0.3847], ["O", "1a", 0.0331, 0.4877, 0.8714], ["O", "1a", 0.1538, 0.1692, 0.5364], ["O", "1a", 0.162, 0.69, 0.5376], ["O", "1a", 0.1744, 0.639, 0.0432], ["O", "1a", 0.1821, 0.1725, 0.0472], ["O", "1a", 0.3098, 0.8512, 0.7149], ["O", "1a", 0.3263, 0.3446, 0.1983], ["O", "1a", 0.3323, 0.3335, 0.7121], ["O", "1a", 0.3588, 0.8193, 0.2023], ["O", "1a", 0.4894, 0.4902, 0.8688], ["O", "1a", 0.4972, 0.0308, 0.8739], ["O", "1a", 0.5146, 0.972, 0.3763], ["O", "1a", 0.525, 0.5074, 0.3769], ["O", "1a", 0.6378, 0.1837, 0.0458], ["O", "1a", 0.6623, 0.6758, 0.5326], ["O", "1a", 0.6735, 0.6579, 0.0507], ["O", "1a", 0.685, 0.1591, 0.5352], ["O", "1a", 0.8108, 0.8316, 0.2052], ["O", "1a", 0.8252, 0.3613, 0.2073], ["O", "1a", 0.8418, 0.3139, 0.7131], ["O", "1a", 0.8479, 0.8474, 0.7165], ["O", "1a", 0.981, 0.5175, 0.3805]], "relaxed_in": "r²SCAN+U (U = 1 eV on V)", "starting_structure": "a calculated one from the Materials Project"}, "ground_state": {"method": "r²SCAN+U", "program": "dft", "energy_above_hull_meV_per_atom": 15, "band_gap_eV": 0.97, "magnetic_order": "ferrimagnetic", "kind_of_order_is_decided_in_this_method": false}, "notes_on_the_results": {"notes": ["With 2% less and more volume (steps of 0.02 in ln V), and the shape and atoms relaxed, in the same magnetic order, the pressure changes by +3.69 and −3.39 GPa, which is a bulk modulus of 177 GPa. Each 1% of volume changes a by 0.34%, b by 0.33% and c by 0.32%, and the angles too.", "The r²SCAN+U gap changes by −24 meV when squeezed and by +21 meV when stretched, so dE/d ln V is 1.13 eV and dE/dP is −6.4 meV per GPa.", "The least direct gap changes by −22 meV when squeezed and by +21 meV when stretched, so its dE/d ln V is 1.07 eV and its dE/dP is −6.0 meV per GPa.", "The integral of the spin density's size, which is 0.57 μB per atom, changes by −0.46% when squeezed and by +0.45% when stretched, so d ln m/d ln V is 0.23. The net moment doesn't change.", "The remaining notes are on the crystal's structure and ground state.", "The crystal's relaxation began in space group P3m1 with 42 atoms in the primitive cell, and didn't keep that symmetry.", "The crystal lies 15 meV per atom above another structure of this formula, one from the Materials Project in space group I4_1/a.", "The magnetic order is undecided, since the lowest states are too close to rank with confidence."]}, "run_times": {"this_property": ["r²SCAN+U relaxation in a fixed cell, 9 runs (42 atoms, 112 k-points, spin-polarised): from 7.4 min (2 steps) to 18 min (6 steps) on 16 vCPUs (AMD EPYC), summing to 1.8 h.", "r²SCAN+U single point with band energies, 3 runs (42 atoms, 112 k-points, spin-polarised): from 3.3 min to 5.0 min (both of those: bands at 57 k-points) on 16 vCPUs (AMD EPYC), summing to 13 min.", "Together these used 33 vCPU-hours."]}}